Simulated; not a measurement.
{"formula": "MgAg6Al5", "space_group": "Cmmm", "property": "relaxed structure and formation energy", "method": {"name": "r²SCAN", "program": "dft", "known_error": "On alloys and other crystals with few anions or none in our tests, it missed measured formation enthalpies by 0.05 eV per atom and volumes by 1.5% on average. Its competing phases and elements may have used any of our builds. Put on one zero, their energies agreed within 0.13 meV per atom in nine of ten, but about one magnetic run in fifty ended in another state."}, "notes": ["The hull is built from a list of measured and predicted phases of these elements, in the same method. Most of those were relaxed by a learned potential and then loosely by DFT, which in a few left the potential's cell as it was.", "In our tests the cohesive energies of 22 transition metals missed by 0.4 eV per atom on average, and a compound carries its elements' errors in proportion.", "The states at the Fermi level are averaged over about 0.1 eV.", "A label such as Ag1 counts that element's sites, in the structure's order.", "The formation energy is relative to hcp Mg, fcc Ag and fcc Al.", "Our list of phases has no other structure of this formula, so none was compared."], "structure": {"cell": {"a": 4.127, "b": 12.422, "c": 7.775}, "sites": [["Mg", "2a", 0, 0, 0], ["Ag", "4l", 0, 0.5, 0.2545], ["Ag", "8n", 0, 0.1673, 0.2549], ["Al", "2d", 0, 0, 0.5], ["Al", "4i", 0, 0.3278, 0], ["Al", "4j", 0, 0.3328, 0.5]], "relaxed_in": "r²SCAN", "before_relaxation": {"source": "a calculated one from the Alexandria database", "space_group": "Cmmm", "cell": {"a": 4.401, "b": 13.289, "c": 6.993}, "sites": [["Mg", "2a", 0, 0, 0], ["Ag", "4l", 0, 0.5, 0.2598], ["Ag", "8n", 0, 0.1685, 0.2507], ["Al", "2d", 0, 0, 0.5], ["Al", "4i", 0, 0.3341, 0], ["Al", "4j", 0, 0.3326, 0.5]]}}, "values": {"formation_energy_eV_per_atom": -0.018, "energy_above_hull_meV_per_atom": 63, "cohesive_energy_eV_per_atom": 3.09, "band_gap_eV": 0.0, "states_at_fermi_level_per_eV_per_atom": 0.28, "unenhanced_sommerfeld_coefficient_mJ_per_K2_per_mol_of_atoms": 0.66, "density_g_per_cm3": 6.72, "volume_Å3_per_atom": 16.61, "magnetic_order": "none", "dimensions_of_bonding": 3, "is_polar": false, "nearest_neighbours_Å": {"Ag–Al": 2.8, "Mg–Ag": 2.86}, "neighbours": {"Mg": "8 Ag (4 at 2.86 and 4 at 2.87 Å) and 4 Al at 2.97 Å [cuboctahedron]", "Ag1": "6 Al (2 at 2.81, 2 at 2.82 and 2 at 2.91 Å), 2 Mg at 2.86 Å and 4 Ag at 2.93 Å [cuboctahedron]", "Ag2": "7 Al at 2.80 to 2.86 Å, 1 Mg at 2.87 Å and 4 Ag (2 at 2.91 and 2 at 2.93 Å) [cuboctahedron]", "Al1": "8 Ag (4 at 2.81 and 4 at 2.82 Å) and 4 Al at 2.93 Å [cuboctahedron]", "Al2": "8 Ag (2 at 2.81, 4 at 2.86 and 2 at 2.91 Å), 2 Al at 2.83 Å and 2 Mg at 2.97 Å [cuboctahedron]", "Al3": "8 Ag (2 at 2.80, 4 at 2.81 and 2 at 2.82 Å) and 4 Al (2 at 2.91 and 2 at 2.93 Å) [cuboctahedron]"}, "lowest_mixture_of_other_formulas": [{"formula": "AgAl", "space_group": "Pmmn", "share_of_atoms": 0.667, "formation_energy_eV_per_atom": -0.043, "structure_is_from": "Alexandria"}, {"formula": "MgAg2Al", "space_group": "Fm-3m", "share_of_atoms": 0.333, "formation_energy_eV_per_atom": -0.158, "structure_is_from": "the Materials Project"}], "energy_above_that_mixture_meV_per_atom": 63}, "notes_on_the_results": {"notes": ["DFT reaches this structure both by itself and after a learned potential has taken the relaxation's first steps. No distortion of lower symmetry was looked for, except any that an order of spins or orbitals brings, so the crystal may be unstable against one.", "No lower state came from starting with parallel spins."]}, "run_times": {"relaxation_and_ground_state": ["The learned potential PET-MAD, first guess at the structure, which DFT may not use (12 atoms): 15 s on 4 vCPUs (AMD EPYC).", "r²SCAN single point, 6 runs (12 atoms): from 11 s (162 k-points, light settings) to 22 s (432 k-points) on 4 vCPUs (AMD EPYC), summing to 1.7 min.", "r²SCAN relaxation, 2 runs (12 atoms, 5 steps): 11 s (225 k-points) and 13 s (432 k-points) on 16 vCPUs (AMD EPYC).", "r²SCAN relaxation, 2 runs (12 atoms): 13 s (72 k-points, 9 steps) and 16 s (96 k-points, 6 steps) on 4 vCPUs (AMD EPYC).", "r²SCAN single point with band energies (12 atoms, 240 k-points, bands at 208 k-points): 10 s on 16 vCPUs (AMD EPYC).", "Together these used 19 vCPU-minutes."]}}